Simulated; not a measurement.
{"formula": "C8H7IO2Ru", "space_group": "P-1", "property": "electric field gradients and quadrupole couplings", "method": {"name": "r²SCAN+rVV10", "program": "dft", "known_error": "In our tests on 74 crystals, 83 quadrupole couplings of various elements lay typically 10% from the measured ones, and within 25% four times in five, though small ones can be far off."}, "notes": ["The gradients are for atoms at rest. Vzz is the tensor's principal value of largest size. A coupling is the size of eQVzz/h, for the isotope's tabulated quadrupole moment Q (Stone, IAEA, INDC(NDS)-0833, 2021). A site's number counts its element's sites in the structure's order.", "Spin–orbit coupling is left out, which can move the gradients at and beside I. In our tests it moved some heavy elements' by next to nothing, and Bi's in Bi₂Se₃ by over half.", "Our tests had no ²H. Where water or a CH₃, NH₃ or NH₄ group turns, a measured coupling is an average, and can be far smaller.", "The remaining notes are on the crystal's structure and ground state.", "In a crystal of molecules, the gap in r²SCAN+rVV10 was typically 35 to 45% narrower than by G₀W₀ in our tests."], "values": {"sites": {"Ru": {"Vzz_1e21_V_per_m2": 10.6, "asymmetry": 0.66, "isotope": "101Ru", "quadrupole_coupling_size_MHz": 118, "highest_NQR_line_MHz": 33.2}, "H1": {"Vzz_1e21_V_per_m2": 2.78, "asymmetry": 0.04, "isotope": "2H", "quadrupole_coupling_size_MHz": 0.192, "highest_NQR_line_MHz": 0.146}, "H2": {"Vzz_1e21_V_per_m2": 2.8, "asymmetry": 0.04, "isotope": "2H", "quadrupole_coupling_size_MHz": 0.193, "highest_NQR_line_MHz": 0.147}, "H3": {"Vzz_1e21_V_per_m2": 2.85, "asymmetry": 0.04, "isotope": "2H", "quadrupole_coupling_size_MHz": 0.197, "highest_NQR_line_MHz": 0.15}, "H4": {"Vzz_1e21_V_per_m2": 2.95, "asymmetry": 0.05, "isotope": "2H", "quadrupole_coupling_size_MHz": 0.204, "highest_NQR_line_MHz": 0.156}, "H5": {"Vzz_1e21_V_per_m2": 2.96, "asymmetry": 0.04, "isotope": "2H", "quadrupole_coupling_size_MHz": 0.205, "highest_NQR_line_MHz": 0.155}, "H6": {"Vzz_1e21_V_per_m2": 2.94, "asymmetry": 0.03, "isotope": "2H", "quadrupole_coupling_size_MHz": 0.203, "highest_NQR_line_MHz": 0.154}, "H7": {"Vzz_1e21_V_per_m2": 2.74, "asymmetry": 0.04, "isotope": "2H", "quadrupole_coupling_size_MHz": 0.19, "highest_NQR_line_MHz": 0.144}, "C1": {"Vzz_1e21_V_per_m2": -6.27, "asymmetry": 0.12}, "C2": {"Vzz_1e21_V_per_m2": -6.21, "asymmetry": 0.13}, "C3": {"Vzz_1e21_V_per_m2": 1.08, "asymmetry": 0.35}, "C4": {"Vzz_1e21_V_per_m2": 3.8, "asymmetry": 0.11}, "C5": {"Vzz_1e21_V_per_m2": 2.73, "asymmetry": 0.32}, "C6": {"Vzz_1e21_V_per_m2": 2.41, "asymmetry": 0.43}, "C7": {"Vzz_1e21_V_per_m2": 3.01, "asymmetry": 0.29}, "C8": {"Vzz_1e21_V_per_m2": 3.42, "asymmetry": 0.22}, "O1": {"Vzz_1e21_V_per_m2": 1.21, "asymmetry": 0.14, "isotope": "17O", "quadrupole_coupling_size_MHz": 0.748, "highest_NQR_line_MHz": 0.223}, "O2": {"Vzz_1e21_V_per_m2": 1.22, "asymmetry": 0.26, "isotope": "17O", "quadrupole_coupling_size_MHz": 0.758, "highest_NQR_line_MHz": 0.224}, "I": {"Vzz_1e21_V_per_m2": 67.6, "asymmetry": 0.05, "Vzz_axis": "towards a neighbouring Ru", "isotope": "127I", "quadrupole_coupling_size_MHz": 1125, "highest_NQR_line_MHz": 337}}}, "structure": {"cell": {"a": 6.808, "b": 7.354, "c": 9.906, "alpha": 93.11, "beta": 95.58, "gamma": 107.79}, "sites": [["Ru", "2i", 0.0298, 0.2257, 0.23], ["H", "2i", 0.1656, 0.7961, 0.2979], ["H", "2i", 0.1628, 0.8984, 0.4643], ["H", "2i", 0.2667, 0.2803, 0.5088], ["H", "2i", 0.3272, 0.0541, 0.1051], ["H", "2i", 0.3534, 0.5751, 0.3477], ["H", "2i", 0.3861, 0.4322, 0.0978], ["H", "2i", 0.4005, 0.8931, 0.4076], ["C", "2i", 0.0972, 0.7247, 0.9331], ["C", "2i", 0.1297, 0.6629, 0.6716], ["C", "2i", 0.2491, 0.9108, 0.3763], ["C", "2i", 0.2836, 0.1024, 0.3244], ["C", "2i", 0.2903, 0.2716, 0.4026], ["C", "2i", 0.3204, 0.1512, 0.1888], ["C", "2i", 0.333, 0.427, 0.317], ["C", "2i", 0.3543, 0.3516, 0.1855], ["O", "2i", 0.1758, 0.6906, 0.0323], ["O", "2i", 0.2136, 0.5856, 0.6046], ["I", "2i", 0.2593, 0.1285, 0.7932]], "relaxed_in": "r²SCAN+rVV10", "starting_structure": "a measured one from the Crystallography Open Database"}, "ground_state": {"method": "r²SCAN+rVV10", "program": "dft", "energy_above_hull_meV_per_atom": 166, "magnetic_order": "none"}, "notes_on_the_results": {"notes": ["By Löwdin's projections, I's p orbital along the axis of Vzz holds 1.50 electrons, and the two across it 1.96 each on average. These counts move charge from anions to cations, so they compare only between sites with like neighbours, and to about 0.03 electron. In our tests such counts followed large changes of a gradient, but not always those of about 10%."]}, "run_times": {"this_property": ["r²SCAN+rVV10 single point with electric field gradients (38 atoms, 90 k-points): 20 s on 16 vCPUs (AMD EPYC).", "r²SCAN+rVV10 single point (38 atoms, 90 k-points): 24 s on 16 vCPUs (AMD EPYC).", "Together these used 12 vCPU-minutes."]}}